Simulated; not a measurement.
{"formula": "CdTe", "space_group": "P6_3mc", "property": "self-trapping of a carrier as a small polaron", "of": {"carrier": "electron"}, "method": {"name": "r²SCAN+rVV10 supercell at one k-point, searched from several distortions in PBEsol, with the carrier's self-interaction avoided by taking its energy from an orbital of the distorted, neutral cell and its forces from a run with a twentieth of it", "program": "VASP 6.6.1, with our DFT code for the permittivities", "known_error": "In 34 cases in oxides and halides, of which only three were free holes, it agreed with measurement on whether a carrier traps itself."}, "notes": ["A starting distortion around a single atom was calculated for Cd, and for no other element.", "The values leave out spin–orbit coupling.", "The remaining notes are on the crystal's structure and ground state.", "The gap in r²SCAN+rVV10 is typically 20 to 30% too narrow, by our tests.", "With spin–orbit coupling a gap in r²SCAN+rVV10 is usually too narrow, so it needn't be nearer the real one than the gap without."], "caution": "Some of these results are doubtful; see the notes after them.", "structure": {"cell": {"a": 4.605, "c": 7.55}, "sites": [["Cd", "2b", "1/3", "2/3", 0], ["Te", "2b", "1/3", "2/3", 0.3742]], "relaxed_in": "r²SCAN+rVV10", "starting_structure": "a calculated one from the Materials Project"}, "values": {"trapping_energy_eV": 0.0}, "ground_state": {"method": "r²SCAN+rVV10", "program": "our DFT code", "energy_above_hull_meV_per_atom": 0, "magnetic_order": "none"}, "notes_on_the_results": {"notes": ["The supercell has 48 atoms, and its images lie 11.9 Å apart. In that cell, at one mean-value k-point, away from Γ, VASP relaxed one starting distortion with PBEsol, in which it never bound the electron, and then that one with r²SCAN+rVV10. In r²SCAN+rVV10, at that k-point, the undistorted cell's lowest empty orbital is 57% on Te and 43% on Cd, counting only what lies within spheres about the atoms, which would miss much of it if it is s-like.", "No self-trapped electron was found. From the likeliest starting structure it spread too far to count as localised in both functionals, even when the forces that it exerts on the atoms were artificially increased. So the trapping energy is given as 0. A large polaron, wider than the cell, isn't ruled out.", "Another form of this crystal is 3 meV per atom lower, so this one may be unstable to a distortion that this supercell can't hold."]}, "run_times": {"this_property": ["Our DFT code, r²SCAN single point, 2 runs (4 atoms): 6 s (75 k-points) and 7 s (320 k-points) on 4 vCPUs (AMD EPYC).", "Our DFT code, r²SCAN single point with band energies, 2 runs (4 atoms, 75 k-points): 6 s (bands at 3 k-points) and 10 s (bands at 60 k-points) on 4 vCPUs (AMD EPYC).", "Our DFT code, r²SCAN DFPT Γ-point phonons, permittivity and Born charges with their ground state (4 atoms, 196 k-points, 600-point k-mesh for the density and further k-points of its own for the field's response): 91 s on 4 vCPUs (AMD EPYC).", "pydefect, finite-size charge corrections: 3 s on 4 vCPUs (AMD EPYC)."]}}